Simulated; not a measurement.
{"formula": "Sc3MoO6", "space_group": "R-3", "property": "surface energy and band edges", "of": {"face": "(1 0 -1 1)", "terminations": ["O, with Sc at 0.44 Å, O at 0.86 Å, O at 1.34 Å and Sc at 1.63 Å beneath it as cut", "O, with ScO at 0.15 Å beneath it as cut"]}, "method": {"name": "r²SCAN+U (U = 2.7 eV on Mo) on a slab", "program": "our DFT code"}, "notes": ["The cut breaks 15.5 Sc–O (2.05 to 2.22 Å) and 2.6 Mo–O (2.13 Å) bonds per nm², for the two new faces together.", "The slab's two sides differ, so its energy and stress are their means, and any pair of numbers is in the order of the terminations.", "With a U, the d or f electrons at a face may have several states, and no other was sought.", "The slab is bare and stoichiometric. A learned potential (PET-OMat) chose its cut.", "The remaining notes are on the crystal's structure and ground state.", "In r²SCAN+U, our DFT code puts Mo₂O₃, of which our lists have no measured sample, 0.2 eV per Mo below a mixture of Mo and MoO₂, with the metal at its fitted energy. VASP, whose U acts on other orbitals, puts it 0.1 eV above. So the energy of a reaction in which trivalent Mo changes its valence is unsure by a few tenths of an eV per Mo, which can bear on the energy above the hull.", "The gap in r²SCAN+U may be too narrow, but a U on Mo or W can also open a gap in a crystal that is really a metal.", "r²SCAN+U can choose the wrong magnetic order, or give one to a crystal that really has none."], "caution": "Some of these results are doubtful; see the notes after them.", "values": {"mean_surface_energy_J_per_m2": null, "ionisation_energy_eV": null, "electron_affinity_eV": null}, "structure": {"cell": {"a": 8.915, "c": 10.51}, "sites": [["Sc", "18f", 0.0404, 0.2658, 0.2083], ["Mo", "3a", 0, 0, 0], ["Mo", "3b", 0, 0, 0.5], ["O", "18f", 0.0213, 0.218, 0.4005], ["O", "18f", 0.0273, 0.1875, 0.8674]], "relaxed_in": "r²SCAN+U (U = 2.7 eV on Mo)", "starting_structure": "a calculated one from the Alexandria database", "slab": {"atoms": 120, "thickness_A": 18.7, "surface_cell": {"a": 8.69, "b": 8.91, "gamma": 90.0}}}, "ground_state": {"method": "r²SCAN+U", "program": "our DFT code", "energy_above_hull_meV_per_atom": 18, "magnetic_order": "antiferromagnetic"}, "notes_on_the_results": {"notes": ["As cut, the slab has an electric field inside, from a polar cut or from charge that passes between its sides, and it wasn't relaxed. Another termination of this face needn't have one. Such a field tilts a slab's levels, and makes its energy depend on its thickness. So its figures are unreliable, and none is given as a value."], "on_the_method": {"known_error": "None applies, since it gives no value."}}, "run_times": {"this_property": ["The learned potential PET-OMat, first guess at the structure, which DFT may not use (40 atoms): 12 s on 4 vCPUs (AMD EPYC).", "The learned potential PET-OMat, screening and relaxations of candidate slabs, 5 runs: from 11 s (at most 96 atoms) to 11 min (at most 200 atoms, 9 faces) on 16 vCPUs, summing to 17 min.", "Our DFT code, r²SCAN+U relaxation in a fixed cell, 4 runs (4 k-points, spin-polarised, cell with vacuum): from 2.8 min (80 atoms, 7 steps) to 7.6 min (160 atoms, 6 steps) on 16 vCPUs (AMD EPYC), summing to 23 min.", "Our DFT code, r²SCAN+U relaxation in a fixed cell, 2 runs (spin-polarised, cell with vacuum): 6.9 min (240 atoms, 4 k-points, 5 steps) and 10 min (200 atoms, 6 k-points, 7 steps) on 32 vCPUs (AMD EPYC).", "Our DFT code, r²SCAN+U single point, 3 runs (spin-polarised): from 6 s (40 atoms, 96 k-points) to 14 s (120 atoms, 9 k-points, cell with vacuum) on one H100 GPU, summing to 28 s.", "Our DFT code, r²SCAN+U single point, 12 runs (spin-polarised): from 48 s (40 atoms, 36 k-points) to 20 min (200 atoms, 6 k-points, cell with vacuum) on 16 vCPUs, summing to 62 min.", "Our DFT code, r²SCAN+U single point, 7 runs (spin-polarised): from 6.4 min (40 atoms, 525 k-points) to 79 min (200 atoms, 35 k-points, cell with vacuum) on 32 vCPUs, summing to 3.0 h.", "Our DFT code, r²SCAN+U single point with band energies, 2 runs (spin-polarised, cell with vacuum): 14 min (240 atoms, 4 k-points, bands at 14 k-points) and 19 min (200 atoms, 12 k-points, bands at 17 k-points) on 32 vCPUs (AMD EPYC).", "Our DFT code, r²SCAN+U single point with band energies (40 atoms, 16 k-points, bands at 1 k-point, spin-polarised): 21 s on 4 vCPUs (AMD EPYC 9R45).", "Our DFT code, r²SCAN+U single point with band energies (120 atoms, 9 k-points, bands at 20 k-points, spin-polarised, cell with vacuum): 12 min on 16 vCPUs (AMD EPYC).", "Our DFT code, HSE06 single point with band energies (40 atoms, 16 k-points, bands at 1 k-point, spin-polarised): 79 s on 32 vCPUs (AMD EPYC).", "Our DFT code, PBEsol+U single point (40 atoms, 9 k-points, spin-polarised): 14 s on 4 vCPUs (AMD EPYC 9R45).", "Our DFT code, HSE06 single point (40 atoms, 16 k-points, spin-polarised): 2.6 min on 16 vCPUs (AMD EPYC).", "Our DFT code, HSE06 single point, 3 runs (spin-polarised, cell with vacuum): from 67 min (160 atoms, 1 k-point) to 2.7 h (120 atoms, 4 k-points) on 32 vCPUs, summing to 5.6 h.", "Together these used 333 vCPU-hours and 28 s of an H100.", "These runs were for 6 cuts of its faces together."]}}